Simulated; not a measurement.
{"what": "The least recoil energy that knocks Hf off a surface, as in sputtering and in the ion step of plasma atomic layer etching", "surface": "hydroxylated monoclinic HfO₂(001), with 7.6 bridging OH per nm², then modified (OH replaced by F: 6 in the cell, or 5.7 per nm²)", "kick": "It's given to the Hf atom, along the outward normal.", "series": "Other records change the material, its ending, the modifier, its coverage, the kicked atoms or the angle.", "method": "Born–Oppenheimer molecular dynamics in plane-wave PAW DFT, with r²SCAN in VASP, a cutoff of 400 eV and no dipole correction. It has Γ alone, Gaussian smearing of 0.08 eV, whose free energy it follows, and the PAW files F, H, Hf_pv and O.", "search": "The kicked atoms are given one common velocity, and the rest start still, at 0 K. Velocity Verlet moves them on VASP's forces, with no thermostat and a time step that keeps each move under about 0.1 Å. As bonds stretch, the electrons are solved again from spin-polarised starts, and a lower state is taken. A trial near the threshold then goes back to about where that state became the lower. The energy that it still gains is added to the outward motion of the kicked atoms and their ligands. A trial ends once the leading atom has turned back, or has come clear, with whatever it carries, by 2.5 Å more than the covalent radii's sum and at least 4 Å, or by 0.8 Å less once it's over the whole slab and pulled by under 0.2 eV/Å. One that does neither in 1.6 ps or 700 steps, or that nears the slab's next image, counts as not leaving. One that is clear counts as leaving if it has energy to spare. That is its kinetic energy along the normal, less the binding that remains and the numerical drift of the total energy, of which a hot molecule, or one with atoms that weren't kicked, is charged only its rise's share. The binding comes from the slab and the fragment calculated apart, each neutral and as it stands. Kicks are tried until one that takes it off and one that doesn't lie within 6%. That assumes that a stronger kick never does less, which can fail where the atom runs into others or can take them with it. Where that seemed likely, a weaker kick was tried too.", "limits": "This is one site and one direction, and counts only the first flight. What leaves is taken to be neutral, and the electrons stay in their lowest state that was found. Their total spin is free to change, which a real flight may be too quick for, and would then cost more. There are no vibrations, which would spread the threshold, and no spin–orbit coupling, which would lower it for a heavy open-shell atom. It isn't the ion energy at which sputtering begins, since an ion passes on only part of its energy, and that has to be turned outwards.", "check_against_measurements": "Three thresholds in r²SCAN were checked against electron-beam damage. A threshold's largest part is the energy to free an atom, which was checked by 24 elements' cohesive energies, without zero-point or spin–orbit terms. In r²SCAN those are a mean of 0.36 eV (6%) off, and the differences between elements 0.51 eV (25%), of which 94% have the right sign. The three thresholds meet the marks that were set beforehand, and those differences miss theirs, of 20%. Neither check has a surface of this sort, so it's unchecked.", "slab": "Hf₃₂F₆H₁₀O₆₆, over 106 Å². The slab was cut from the bulk crystal, with 4 trilayers, of which the lowest is held. Water was split on it, at places that were sought with the learned potential PET-MAD and ranked in r²SCAN+rVV10. Its back has the same ending, which is held too. The modified layer is the lowest, in r²SCAN+rVV10 in our DFT code, of those that learned potentials proposed after 9,332 trial structures. A plasma leaves a layer that is less ordered, and often thicker. Its lattice is r²SCAN+rVV10's, from our DFT code. Its free atoms were relaxed in r²SCAN in VASP, to a largest force of 0.02 eV/Å.", "threshold_in_r²SCAN": {"eV": 20.9, "between_eV": [20.38, 21.52], "found": "as the middle of those two kicks, to within 2.7%", "the_Hf_leaves_just_above_it_as": "HfF₂O"}, "the_kicked_atoms": {"about": "In r²SCAN, before the kick. Bonds are judged by distance, up to 1.25 times the covalent radii's sum, but none is counted between a compound's cations, and only one for an H on a non-metal. Bader's charges scatter by about 0.1 e between like atoms.", "kicked_mass_Da": 178.5, "depth_of_the_Hf_under_the_highest_atom_Å": 1.16, "bonds_to_the_rest_Å": {"Hf–O": [1.94, 2.02, 2.08, 2.15], "Hf–F": [2.1, 2.12]}, "in_the_way": "Going straight, a kicked Hf would pass 1.75 Å from F 108. They're 2.10 Å apart at rest, and their covalent radii sum to 2.32. That atom is carried off too.", "Bader_charges_e": {"the_kicked_Hf": 2.62, "mean_of_the_atoms_that_hold_it": {"F": -0.76, "O": -1.29}}, "the_slab's_gap_on_these_k_points_eV": 4.85}, "frozen_removal_energy": {"about": "The energy to take the kicked atoms far away with every atom frozen, theirs and the slab's, as single points on the r²SCAN structure. The slab and the free atoms are each neutral, and each the lowest that a few starting spins led to. The other methods start from r²SCAN's electronic states, and only rVV10 has long-range dispersion. Nothing relaxes, so it's more than a desorption energy.", "eV": {"r²SCAN": 25.4, "r²SCAN+rVV10": 25.73, "PBEsol": 25.43, "RPBE": 22.89, "HSE06": 25.6}, "the_methods": "agree that it costs energy", "spread_eV": 2.83, "spread_%_of_r²SCAN's": 11.2, "moments_in_r²SCAN_μB": {"free Hf": 2, "the slab that is left": 4.0}}, "trials_in_r²SCAN": [{"kick_eV": 19.3, "outcome": "the Hf turned back", "after_fs": 612, "steps_calculated": 420, "highest_rise_Å": 6.78, "drift_of_the_total_energy_%_of_the_kick": 10.4}, {"kick_eV": 20.38, "outcome": "the Hf turned back", "after_fs": 654, "steps_calculated": 436, "highest_rise_Å": 7.14, "drift_of_the_total_energy_%_of_the_kick": 9.6}, {"kick_eV": 21.52, "outcome": "HfF₂O leaves", "after_fs": 343, "steps_calculated": 229, "highest_rise_Å": 7.72, "kinetic_energy_along_the_normal_eV": 3.64, "binding_that_remains_eV": -0.15, "spare_eV": 3.46, "drift_of_the_total_energy_%_of_the_kick": 4.0}, {"kick_eV": 35.86, "outcome": "HfF₂O leaves", "after_fs": 94, "steps_calculated": 64, "highest_rise_Å": 4.46, "kinetic_energy_along_the_normal_eV": 19.06, "binding_that_remains_eV": 0.14, "spare_eV": 18.62, "drift_of_the_total_energy_%_of_the_kick": 1.1}], "the_slowest_flight_that_left": {"about": "In r²SCAN, after the kick of 21.52 eV. The rise, the kinetic energy and the pull are along the normal, for the centre of mass of the kicked atoms with any ligands that hung on them, less any that have broken away. Their moment is that within the PAW spheres, which hold only part of it.", "columns": ["fs", "rise_Å", "kinetic_energy_eV", "the_cell's_potential_energy_eV", "pull_back_eV_per_Å", "moment_μB"], "rows": [[11.8, 0.56, 18.91, 2.26, 6.92, 0.0], [22.3, 1.01, 15.99, 4.19, 5.93, 0.0], [35.8, 1.54, 12.91, 6.31, 5.68, 0.0], [49.3, 2.02, 10.43, 8.17, 4.55, 0.0], [65.8, 2.54, 7.53, 10.43, 7.17, 0.0], [85.3, 3.02, 4.13, 11.23, 4.63, 0.0], [110.8, 3.53, 3.58, 12.41, -0.44, 0.0], [136.04, 4.01, 3.13, 11.99, 1.76, 0.0], [166.0, 4.5, 2.95, 12.45, -7.09, 0.0], [191.5, 5.0, 3.24, 12.62, 3.07, 0.0], [221.5, 5.51, 2.49, 13.79, -1.96, 0.0], [253.0, 6.02, 2.18, 14.15, -1.77, 0.0], [281.5, 6.51, 2.58, 13.41, 3.28, 0.0], [310.0, 7.02, 3.93, 13.56, -2.11, 0.0], [334.0, 7.53, 4.15, 13.99, 2.84, 0.0]], "hardest_pull_eV_per_Å": 7.64, "at_a_rise_of_Å": 2.74, "as_HfF₂O_comes_clear": {"angle_from_the_normal_deg": 16, "kinetic_energy_of_its_sideways_motion_eV": 0.31, "kinetic_energy_of_its_rotation_and_vibration_eV": 2.55, "kinetic_energy_of_the_slab_eV": 2.52, "largest_move_of_an_atom_of_the_slab_Å": 3.97}}, "least_energy_of_a_particle_that_could_give_the_kick": {"about": "By the kinematics of one elastic head-on collision, from the r²SCAN threshold. They hold only for one direct hit from behind the atom, as by an electron that has crossed a thin foil, and aren't thresholds for a plasma's ions.", "an_ion_eV": {"He": 244.0, "Ne": 57.4, "Ar": 35.0, "Kr": 24.1, "Xe": 21.4}, "an_electron_keV": 904.0}, "tests_of_the_method": {"The frozen removal energy in r²SCAN on a shifted 2×2 mesh": {"eV": 25.44, "difference_eV": 0.05, "difference_%": 0.2}}, "structure": {"about": "In Å, with atoms counted from 0.", "cell": [[10.179, 0.0, 0.0], [0.0, 10.368, 0.0], [0.0, 0.0, 24.9]], "symbols": ["H", "H", "H", "H", "O", "O", "O", "O", "H", "H", "H", "H", "O", "O", "O", "O", "O", "O", "O", "O", "Hf", "Hf", "Hf", "Hf", "Hf", "Hf", "Hf", "Hf", "O", "O", "O", "O", "O", "O", "O", "O", "O", "O", "O", "O", "O", "O", "O", "O", "Hf", "Hf", "Hf", "Hf", "Hf", "Hf", "Hf", "Hf", "O", "O", "O", "O", "O", "O", "O", "O", "O", "O", "O", "O", "O", "O", "O", "O", "Hf", "Hf", "Hf", "Hf", "Hf", "Hf", "Hf", "Hf", "O", "O", "O", "O", "O", "O", "O", "O", "O", "O", "O", "O", "O", "O", "O", "O", "Hf", "Hf", "Hf", "Hf", "Hf", "Hf", "Hf", "Hf", "O", "O", "O", "O", "O", "O", "H", "F", "F", "F", "H", "F", "F", "F"], "positions": [[8.379, 7.145, 2.0], [3.289, 7.146, 2.0], [3.292, 1.962, 2.0], [8.381, 1.962, 2.001], [8.919, 6.507, 2.472], [3.829, 6.508, 2.472], [8.92, 1.324, 2.473], [3.831, 1.323, 2.473], [0.564, 5.377, 2.64], [0.565, 0.193, 2.641], [5.654, 0.192, 2.641], [5.653, 5.374, 2.643], [9.429, 9.07, 2.774], [4.34, 9.07, 2.774], [9.429, 3.885, 2.775], [4.339, 3.886, 2.775], [1.187, 5.975, 3.099], [6.277, 0.791, 3.099], [1.188, 0.791, 3.1], [6.276, 5.973, 3.1], [2.993, 4.966, 3.691], [8.083, 4.966, 3.691], [2.994, 10.15, 3.691], [8.083, 10.15, 3.691], [10.158, 7.59, 3.924], [5.069, 7.59, 3.924], [10.158, 2.406, 3.924], [5.069, 2.406, 3.925], [1.733, 8.621, 4.218], [6.823, 8.621, 4.218], [6.823, 3.437, 4.218], [1.733, 3.438, 4.218], [3.592, 6.409, 5.028], [8.681, 6.409, 5.028], [3.591, 1.225, 5.029], [8.681, 1.225, 5.029], [4.026, 9.073, 5.313], [9.115, 3.889, 5.314], [4.026, 3.889, 5.314], [9.115, 9.074, 5.314], [0.817, 6.822, 5.824], [5.907, 6.822, 5.823], [5.907, 1.638, 5.823], [0.817, 1.638, 5.825], [7.547, 7.954, 6.194], [2.458, 7.953, 6.194], [7.548, 2.77, 6.195], [2.458, 2.769, 6.194], [4.702, 5.406, 6.651], [9.791, 5.405, 6.653], [4.702, 0.221, 6.651], [9.791, 0.221, 6.653], [6.381, 4.249, 6.95], [1.291, 9.432, 6.95], [6.381, 9.433, 6.95], [1.291, 4.248, 6.95], [8.227, 6.516, 7.591], [3.137, 6.515, 7.589], [8.227, 1.331, 7.592], [3.137, 1.331, 7.589], [3.617, 9.029, 7.884], [8.705, 9.031, 7.885], [8.705, 3.846, 7.885], [3.617, 3.844, 7.884], [0.376, 6.103, 8.509], [5.467, 0.924, 8.502], [5.467, 6.108, 8.502], [0.376, 0.918, 8.51], [2.051, 10.126, 8.811], [2.051, 4.942, 8.811], [7.139, 10.126, 8.813], [7.139, 4.942, 8.813], [9.378, 7.581, 9.266], [4.292, 7.582, 9.263], [9.378, 2.397, 9.266], [4.292, 2.397, 9.263], [0.848, 8.706, 9.628], [5.935, 8.711, 9.629], [5.935, 3.527, 9.629], [0.848, 3.522, 9.628], [2.728, 6.452, 10.158], [7.797, 6.456, 10.164], [2.728, 1.267, 10.158], [7.797, 1.272, 10.164], [8.26, 9.111, 10.458], [3.157, 9.116, 10.454], [8.26, 3.927, 10.458], [3.157, 3.932, 10.454], [10.111, 6.909, 11.211], [5.043, 6.863, 11.215], [10.111, 1.724, 11.211], [5.043, 1.679, 11.215], [6.766, 7.936, 11.535], [1.638, 7.964, 11.539], [6.766, 2.752, 11.535], [1.638, 2.78, 11.54], [8.808, 0.246, 11.792], [3.719, 0.253, 11.768], [3.719, 5.438, 11.768], [8.808, 5.431, 11.792], [0.419, 9.556, 12.364], [0.419, 4.372, 12.364], [7.576, 6.598, 12.704], [2.381, 6.511, 12.678], [2.381, 1.327, 12.678], [7.576, 1.413, 12.704], [1.036, 4.969, 12.838], [5.408, 4.247, 12.231], [2.865, -1.276, 12.926], [7.831, -1.213, 12.908], [1.036, 10.153, 12.838], [7.831, 3.971, 12.908], [5.408, -0.937, 12.231], [2.865, 3.908, 12.926]], "held_atoms": [0, 1, 2, 3, 4, 5, 6, 7, 8, 9, 10, 11, 12, 13, 14, 15, 16, 17, 18, 19, 20, 21, 22, 23, 24, 25, 26, 27, 28, 29, 30, 31, 32, 33, 34, 35], "kicked_atoms": [97], "direction_of_the_kick": [0, 0, 1], "moves_of_over_0.2_Å_by_the_end_of_the_trial_at_21.52_eV": {"Hf 71": [-0.14, -0.15, 0.25], "O 78": [-0.15, -0.12, 0.09], "O 82": [0.17, 0.12, 0.18], "O 83": [0.1, -0.23, -0.09], "O 88": [0.0, -0.18, -0.15], "O 90": [0.13, -0.29, -0.08], "O 91": [0.9, 0.89, 3.76], "Hf 92": [-0.05, -0.22, -0.09], "Hf 93": [-0.04, -0.1, -0.19], "Hf 94": [-0.07, 0.05, 1.82], "Hf 95": [0.02, -0.11, -0.25], "Hf 97": [1.15, 0.44, 7.71], "O 100": [-0.02, -0.22, -0.06], "O 104": [3.09, 0.95, 7.27], "O 105": [0.28, -0.2, 0.2], "H 106": [-0.03, -0.49, 0.38], "F 108": [1.78, 2.25, 4.51], "F 109": [-0.8, 0.06, -0.26], "H 110": [-0.49, -0.59, 0.39], "F 111": [0.44, 0.07, 0.67], "F 112": [0.96, 0.75, 7.75], "F 113": [0.1, -0.59, -0.13]}}, "run_times": ["r²SCAN relaxation in VASP (114 atoms): 533 s on 32 vCPUs (AMD EPYC).", "single point in VASP (r²SCAN), 6 runs (110 to 114 atoms): 103 to 2,277 s each on 32 vCPUs (AMD EPYC, Intel Xeon).", "single points of a free atom or molecule in VASP, in several spin states (r²SCAN), 3 runs (1 to 4 atoms): 124 to 712 s each on 16 vCPUs (Intel Xeon).", "a leg of a r²SCAN trajectory in VASP, 15 runs (114 atoms): 232 to 4,933 s each on 32 vCPUs (AMD EPYC, Intel Xeon).", "single points in VASP (r²SCAN, r²SCAN+rVV10, PBEsol, RPBE), 2 runs (113 to 114 atoms): 171 to 702 s each on 32 vCPUs (AMD EPYC, Intel Xeon).", "single points of a free atom or molecule in VASP, in several spin states (r²SCAN, r²SCAN+rVV10, PBEsol, RPBE) (1 atoms): 642 s on 16 vCPUs (AMD EPYC).", "r²SCAN single point in VASP, with Bader's charges by critic2 (114 atoms): 128 s on 32 vCPUs (AMD EPYC).", "single points in VASP (r²SCAN, HSE06), 2 runs (113 to 114 atoms): 688 to 3,977 s each on 32 vCPUs (Intel Xeon).", "single points of a free atom or molecule in VASP, in several spin states (r²SCAN, HSE06) (1 atoms): 798 s on 16 vCPUs (Intel Xeon)."]}